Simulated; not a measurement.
{"formula": "CuGaSeS", "space_group": "I2_12_12_1", "property": "point defect", "of": {"defect": "N on S's site"}, "method": {"name": "r²SCAN supercell at one k-point, searched from several starting structures in PBEsol, corrected for its size, and set against HSE06's band edges", "program": "VASP 6.6.1, with our DFT code for the band edges and the permittivity, and pydefect 0.10.1 for the correction", "known_error": "Twenty-four acceptors' levels were 0.26 eV from measured ones on average, and mostly too deep; formation energies were 0.5 eV off for Schottky and Frenkel pairs, nearly all in halides, and a like calculation of neutral oxygen vacancies was 0.8 eV off."}, "notes": ["Charges from +1 to −1 were calculated, in a supercell of 48 atoms whose images lie 10.2 Å apart. There, at one mean-value k-point, away from Γ, VASP relaxed ten defect structures with PBEsol, and then, with r²SCAN, the best at each charge that the defect held. A relaxation stops, often at its first step in the second functional, once it is predicted to gain under 4 meV more in the first or 8 meV in the second, and that gain is counted. One that runs out of steps may have up to 50 meV left. The size correction (after Kumagai and Oba) uses a static permittivity of 10.4 to 11.2 by axis.", "N₂ is taken as no richer than at 1000 K and 1 bar, and all else is at 0 K.", "The remaining notes are on the crystal's structure and ground state.", "r²SCAN puts Cu's and Ag's filled d levels too high, so such a compound's gap is typically 0.6 to 1.1 eV too narrow, and can close."], "caution": "Some of these results are doubtful; see the notes after them.", "values": {"host_band_gap_eV": 1.74, "stable_charges": [0, -1], "transition_levels": [{"charges": "0/-1", "above_valence_band_eV": 0.16, "below_conduction_band_eV": 1.58, "kind": "probably a shallow acceptor"}], "formation_energy_with_fermi_level_at_valence_band_top_eV": {"0": 2.46, "-1": 2.62}, "formation_energy_with_fermi_level_in_mid_gap_eV": 1.75, "growth_for_these_energies": {"favours_the_defect": "most", "chemical_potentials_from_elements_at_0_K_eV": {"N": -1.03, "S": -1.19}, "in_equilibrium_with": ["the phases into which the crystal would decompose, in its place", "elemental Cu", "N₂ gas at 1000 K and 1 bar", "solid CuGaS₂ from the Materials Project", "solid CuGaSe₂ from the Materials Project", "solid GaSe from the Materials Project"]}, "unpaired_electrons": {"0": 1, "-1": 0}}, "structure": {"cell": {"a": 5.437, "b": 5.477, "c": 10.821}, "sites": [["Cu", "4c", 0, 0.25, 0.1101], ["Ga", "4c", 0, 0.25, 0.6216], ["Se", "4a", 0.7593, 0, 0.25], ["S", "4b", 0.25, 0.9949, 0]], "relaxed_in": "r²SCAN", "starting_structure": "a calculated one from the Materials Project"}, "ground_state": {"method": "r²SCAN", "program": "our DFT code", "energy_above_hull_meV_per_atom": 8, "magnetic_order": "none"}, "notes_on_the_results": {"notes": ["Aligned by the mean electrostatic potential, HSE06's valence-band top lies 0.64 eV below r²SCAN's, and its conduction-band bottom 0.19 eV above r²SCAN's, whose gap is 0.91 eV with the supercell's settings. Unless it is said below, a deep level stays put while those edges move, so its depth changes by that edge's shift.", "At a charge of 0 the hole has a wide orbital made of the band's own states, so that hole's energy is counted from the valence-band top, and moves with it from r²SCAN to HSE06.", "At a charge of −1, it has 2 Ga at 1.91 Å and 2 Cu at 1.98 Å, where S had 2 Cu at 2.28 Å and 2 Ga at 2.32 Å. At a charge of 0, with one unpaired electron and 41% of the atoms' spin on two Cu and one N, it has 2 Ga at 1.92 Å and 2 Cu at 1.97 Å, where S had 2 Cu at 2.28 Å and 2 Ga at 2.32 Å.", "These energies put the crystal 8 meV per atom above its competing phases of other formulas, which is within the functional's error, so it is taken as level with them, which narrows the chemical potentials' range or fixes them.", "The following capture's numbers are only for information, and aren't settled, since a carrier has a wide orbital, which so small a cell confines. At a charge of 0 the defect can capture an electron from the conduction-band bottom, which frees 1.58 eV. The atoms then move, by 0.7 amu^½ Å in mass-weighted distance, and give 0.07 eV to phonons, so the emission peaks at 1.51 eV. Of that relaxation, 0.04 eV is the correction for the cell's size, mostly for the ions' polarisation beyond it. The motion and its forces are only those within the cell. They relax too little within the cell for the phonons' energy to be told from noise, but by a classical estimate the band is 0.14 eV wide at half its height at 300 K. As it came, that energy is 38 meV, for a Huang–Rhys factor of 1.9, which is only for information. The two states' parabolas cross 7.8 eV up, which is the classical barrier to capture without light. Any error in HSE06's gap passes into these energies.", "With the Fermi level at the valence-band top, the formation energy is 3.99 eV at a charge of +1. By these runs that charge is never stable, and in a larger cell the defect may not keep it.", "The level (0/−1) is probably shallow, since nearly all of its depth is the correction for the cell's size. Only the nearest neighbours are listed, so longer bonds may be left out."]}, "run_times": {"this_property": ["Our DFT code, r²SCAN single point (8 atoms, 72 k-points): 7 s on 4 vCPUs (Intel Xeon 6975P-C).", "Our DFT code, HSE06 single point with band energies (8 atoms, 5×5×5 k-mesh, bands at 1 k-point): 80 s on 16 vCPUs (AMD EPYC).", "Our DFT code, r²SCAN single point with band energies (8 atoms, 128 k-points, bands at 4 k-points): 19 s on 4 vCPUs (AMD EPYC).", "Our DFT code, r²SCAN DFPT Γ-point phonons, permittivity and Born charges with their ground state (8 atoms, 128 k-points, 10×10×10 k-mesh for the density and further k-points of its own for the field's response): 81 s on 16 vCPUs (AMD EPYC).", "pydefect, finite-size charge corrections, 11 runs: 2 to 3 s each on 4 vCPUs, summing to 25 s.", "Its runs, timed or not, include those on the perfect crystal, and any on an element, but not those behind its hull of competing phases."]}}